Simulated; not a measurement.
{"film": "densified amorphous SiO₂", "gas": "Ne", "method": "Plane-wave PAW DFT in VASP 6.6.1, at Γ, in fixed periodic cells with one neutral molecule or atom of the gas. The learned potential PET-MAD-S 1.6, with D3, proposed the sites and paths, and chose the optimiser's steps. Any structure here was then relaxed on r²SCAN+rVV10's own forces, with a cutoff of 400 eV and VASP's standard PAW datasets for most non-metals. Those settings also gave the vibrations, and leave multiple bonds such as N₂'s about 1% too long. Energies are single points at those structures, with more accurate datasets and a cutoff of 600 eV, in r²SCAN+rVV10, rev-vdW-DF2, PBE0-D3(BJ) and r²SCAN. The last lacks long-range dispersion, and any of them may prefer another site or path than the first's. Spin is assumed to be absent. Energies have no zero-point or thermal term, unless they say so.", "cells": "The film is modelled by 5 periodic cells, with no surface, which were chosen from 12 for a low energy and a wide gap. Each was built from chosen groups, with no dangling bond, by Wooten, Winer and Weaire's bond switching on our own rough springs, at a chosen 2.7 g/cm³, so its chemistry is assumed, and a deposited film has more defects. The learned potential PET-MAD-S 1.6 then relaxed each, with or without a brief anneal, and kept whichever of 40 or more local disturbances lowered it, and r²SCAN+rVV10 relaxed it to zero stress. This case tried 5 of them, with their atoms relaxed again in VASP.", "check_against_measurements": "This case has no verdict of its own. r²SCAN+rVV10's medians, with zero-point energy, were compared with measurements by marks that were set beforehand. Plain, melt-quenched amorphous SiO₂ passes, against silica glass. For He, Ne, H₂, O₂, Ar and N₂ the barriers to diffusion are off by 0.11 eV (14%) on average, and the permeabilities, at 200 to 1,000 °C, by a factor of 5. With Kr too, the permeabilities' activation energies are off by 0.16 eV (19%). Ar's barriers are too high, and O₂'s and N₂'s too low. SiO₂ of ordinary density that was built by bond switching is too open: its permeabilities are about 30 times too high, and their activation energies just miss their mark of 25%. A looser set of four barriers to diffusion, whose real films may differ from these cells, is off by 44%, and misses its mark of 35%. He's in amorphous ZrSiO₄ is within 1%, and water's is too low by under 10% in SiO₂ and by about a quarter in porous SiCOH, but H₂'s in hydrogenated carbon is six times too high. Against membranes that probably have pores or defects, with no mark, the activation energies of He and H₂ in SiC:H are six to eight times too high, and in the most methylated SiCOH, He's is about 20% too high and CO₂'s a third of the measured one. So a deposited film may pass a gas far more easily than these cells do.", "known_errors": "These are of the barrier to permeation in r²SCAN+rVV10, with percentages of the values' mean size. A case's cells scatter by 0.42 eV (37%) on average, as a standard deviation, so a median of five is itself rough. In cells of 22 films, nearly all of light elements, eight k-points or single points in a second code (our DFT code) each moved it by under 0.01 eV (under 1%) on average. Relaxing at the final settings moved it by 0.02 eV (1%), mostly through one cell that fell by a fifth. In the learned potential, eight copies of the cell with one molecule lowered it by 0.04 eV (3%) on average, and by up to 0.12 eV, in the 20 that converged. A harder search from another seed gave the same value, to 0.03 eV, in 24 of 28 cells, a lower one in two, a higher one in one, and no path in one. ", "film_alone": {"atoms_in_a_cell": {"Si": 40, "O": 80}, "density_g_per_cm3": 2.55, "median_gap_at_Γ_eV": {"r²SCAN+rVV10": 6.13, "rev-vdW-DF2": 5.42, "PBE0-D3(BJ)": 8.2, "r²SCAN": 6.24}}, "definitions": "A cell's path is the lowest that was found on which the gas can go on without end, in any one direction, through the periodic film. A window is a narrow place between two voids, and a top is a maximum of the energy along a path. The barrier to permeation is the highest top's energy minus the free gas's, and is negative where the whole path lies below that. The barrier to diffusion is that top's energy minus the cell's lowest site's, for a gas that has come to equilibrium among the sites. The gas has to stay whole, with no new covalent bond, though it may bind to a metal's ion, and H₂O, NH₃, HF and H₂ to any cation. Nothing here includes pinholes, cracks, grain boundaries, pores wider than a cell or transport after a reaction, any of which can carry far more in a real film. The potential searched the windows, dropping any hop in which the gas reacts, and it alone shows that a path joins up. DFT converged those of its tops that could be the highest, and their rivals, and then relaxed to both sides of the highest. A ring is a loop of the film's bonds at that top. The gas is followed in straight lines from the top to the minima on both sides, and may cross the smallest ring well before or after the top, which counts only if that ring is still whole. A larger ring is also named if one was found around the gas at the top. A top's lowest vibration is taken for the one along the path, and is left out. The gas's vibrations are harmonic, with the film held. One whose force constant is negative or under 0.05 eV/Å² is listed as soft, and is raised to that wherever it's used. The film's strain energy is that of its atoms as they stand, with the gas taken away, minus the relaxed film's. Two of the film's atoms count as bonded up to 0.33 Å beyond their covalent radii's sum, but not a metal to a metal, Si or Ge, nor two cations that only share an edge. A bond is listed as broken or made only if their distance also changes by more than 0.5 Å.", "cells_with_a_value": 5, "median_barrier_to_permeation_eV": {"r²SCAN+rVV10": 0.82, "rev-vdW-DF2": 1.04, "PBE0-D3(BJ)": 0.98, "r²SCAN": 0.95}, "methods_with_dispersion_agree_on_that": {"on_the_sign": true, "spread_eV": 0.22, "as_a_percent_of_r²SCAN+rVV10's": 27}, "median_barrier_to_diffusion_eV": {"r²SCAN+rVV10": 0.98, "rev-vdW-DF2": 1.08, "PBE0-D3(BJ)": 1.06, "r²SCAN": 1.0}, "r²SCAN+rVV10's_medians_with_the_gas's_zero-point_energy_eV": {"permeation": 0.86, "diffusion": 1.0}, "rough_permeability": {"about": "By transition-state theory at each cell's highest top alone: (kT/h) × (q_top/q_gas) × exp(−E/kT) × L²/(3V) ÷ RT. E is the barrier to permeation with no zero-point energy, L the path's repeat and V the cell's volume. q_top is the partition function of the gas's vibrations there, less the lowest, and q_gas the free ideal gas's in a unit volume, both from the bottoms of their wells. Every method takes r²SCAN+rVV10's vibrations. For a dilute gas, the flux through a film is this times the difference in pressure, divided by the thickness. It leaves out other paths and tops, tunnelling, the film's own motion and any change in the film on heating. It's therefore uncertain by a power of ten at best, and by many where the barrier is high, the film is cold or the cells differ.", "median_log10_of_mol_per_m_s_Pa": {"25 °C": {"r²SCAN+rVV10": -28.3, "rev-vdW-DF2": -32.0, "PBE0-D3(BJ)": -30.9, "r²SCAN": -30.3}, "200 °C": {"r²SCAN+rVV10": -23.0, "rev-vdW-DF2": -25.4, "PBE0-D3(BJ)": -24.7, "r²SCAN": -24.3}, "400 °C": {"r²SCAN+rVV10": -20.3, "rev-vdW-DF2": -22.0, "PBE0-D3(BJ)": -21.5, "r²SCAN": -21.2}, "900 °C": {"r²SCAN+rVV10": -17.5, "rev-vdW-DF2": -18.5, "PBE0-D3(BJ)": -18.2, "r²SCAN": -18.1}}, "r²SCAN+rVV10's_in_each_cell": {"25 °C": [-33.5, -22.3, -27.2, -28.3, -28.6], "200 °C": [-26.2, -19.1, -22.3, -23.0, -23.2], "400 °C": [-22.5, -17.6, -19.8, -20.3, -20.5], "900 °C": [-18.7, -15.9, -17.2, -17.5, -17.7]}}, "by_cell": {"cell 1": {"search": "The potential tried 74 windows and relaxed 29 hops among 21 sites, in 12,045 force calls. The path repeats after 16.3 Å. DFT was run at 3 of its 7 tops, and at 3 of rival paths.", "highest_top": {"energy_above_the_free_gas_eV": {"r²SCAN+rVV10": 1.14, "rev-vdW-DF2": 1.42, "PBE0-D3(BJ)": 1.29, "r²SCAN": 1.27}, "r²SCAN+rVV10": {"it_is": "a converged saddle", "zero-point_energy_above_the_free_gas's_eV": 0.04, "gas's_wavenumbers_per_cm": [210, 390], "nearest_contacts_Å": "Ne···O 2.20, Ne···O 2.32, Ne···O 2.39, Ne···O 2.52, Ne···Si 2.56, Ne···O 2.66", "gas's_Bader_charge": -0.04, "from_its_centre_to_the_untouched_film's_nearest_atom_Å": 1.93, "film's_largest_move_Å": "O 0.31", "film's_strain_energy_eV": 0.42, "film's_bonds_changed": "none", "film's_atoms_within_4_Å_of_that_centre": "O -0.97 -1.22 1.55; O -0.56 1.36 -1.79; O 1.88 0.22 -1.47; O 0.80 1.42 1.92; Si 0.61 0.44 -2.45; O -2.59 -0.51 -0.36; O 2.44 -0.42 1.12; Si 2.57 -0.84 -0.45; Si -2.40 -0.57 1.23; O -0.04 -1.00 -2.76; Si 1.73 0.20 2.45; O 1.96 -2.34 -0.65; O 0.47 3.13 -0.10; Si 1.39 2.73 1.16; Si -0.41 2.94 -1.45; O -2.63 0.89 1.89; Si -0.43 -1.78 2.94; O 0.94 -0.98 3.22; O 2.91 2.37 0.75; Si -3.27 -1.71 -1.22"}}, "barrier_to_diffusion_eV": {"r²SCAN+rVV10": 1.23, "rev-vdW-DF2": 1.36, "PBE0-D3(BJ)": 1.2, "r²SCAN": 1.22}, "the_step_across_that_top_in_r²SCAN+rVV10": {"gas's_move_Å": 5.6, "film's_largest_move_Å": 0.3, "smallest_ring_found_that_the_gas_passes_through": "Si₈O₈", "top_above_the_minima_on_its_two_sides,_at_the_relaxations'_settings_eV": [1.01, 0.55]}}, "cell 2": {"search": "The potential tried 71 windows and relaxed 16 hops among 19 sites, in 7,621 force calls. The path repeats after 11.6 Å. DFT was run at 3 of its 6 tops, and at 0 of rival paths.", "highest_top": {"energy_above_the_free_gas_eV": {"r²SCAN+rVV10": 0.48, "rev-vdW-DF2": 0.65, "PBE0-D3(BJ)": 0.62, "r²SCAN": 0.6}, "r²SCAN+rVV10": {"it_is": "a converged saddle", "zero-point_energy_above_the_free_gas's_eV": 0.03, "gas's_wavenumbers_per_cm": [170, 300], "nearest_contacts_Å": "Ne···O 2.31, Ne···O 2.47, Ne···O 2.56, Ne···O 2.58, Ne···Si 2.74, Ne···O 2.87", "gas's_Bader_charge": -0.03, "from_its_centre_to_the_untouched_film's_nearest_atom_Å": 2.0, "film's_largest_move_Å": "O 0.48", "film's_strain_energy_eV": 0.19, "film's_bonds_changed": "none", "film's_atoms_within_4_Å_of_that_centre": "O -1.40 -1.44 -1.13; O 1.40 1.59 1.27; O 1.32 -1.02 1.94; O 0.19 2.42 -0.89; Si 2.26 0.25 1.52; O -0.91 0.75 -2.62; Si 0.53 2.81 0.65; Si -2.00 -0.38 -2.21; Si -0.79 2.31 -2.16; Si 0.15 -1.29 3.04; O -1.26 -1.85 2.44; O 3.32 -0.09 0.34; O 1.59 -1.52 -2.62; Si -1.08 -3.00 -1.27; O -0.73 3.15 1.64; O -3.28 0.42 -1.59; O -0.15 0.16 3.70; O -0.53 -3.69 0.11; O 2.86 0.80 -2.44; O -2.21 2.80 -1.58"}}, "barrier_to_diffusion_eV": {"r²SCAN+rVV10": 0.66, "rev-vdW-DF2": 0.77, "PBE0-D3(BJ)": 0.72, "r²SCAN": 0.67}, "the_step_across_that_top_in_r²SCAN+rVV10": {"gas's_move_Å": 3.1, "film's_largest_move_Å": 0.2, "smallest_ring_found_that_the_gas_passes_through": "Si₈O₈", "top_above_the_minima_on_its_two_sides,_at_the_relaxations'_settings_eV": [0.57, 0.3]}}, "cell 3": {"search": "The potential tried 71 windows and relaxed 20 hops among 18 sites, in 9,632 force calls. The path repeats after 11.6 Å. DFT was run at 1 of its 5 tops, and at 0 of rival paths.", "highest_top": {"energy_above_the_free_gas_eV": {"r²SCAN+rVV10": 0.77, "rev-vdW-DF2": 0.94, "PBE0-D3(BJ)": 0.93, "r²SCAN": 0.89}, "r²SCAN+rVV10": {"it_is": "a converged saddle", "zero-point_energy_above_the_free_gas's_eV": 0.03, "gas's_wavenumbers_per_cm": [170, 340], "nearest_contacts_Å": "Ne···O 2.28, Ne···O 2.38, Ne···O 2.46, Ne···O 2.59, Ne···Si 2.70, Ne···Si 2.73", "gas's_Bader_charge": -0.03, "from_its_centre_to_the_untouched_film's_nearest_atom_Å": 1.84, "film's_largest_move_Å": "O 0.45", "film's_strain_energy_eV": 0.35, "film's_bonds_changed": "none", "film's_atoms_within_4_Å_of_that_centre": "O 1.10 1.89 0.66; O -1.09 -2.12 -0.09; O -0.03 -0.79 -2.33; O -1.20 -0.84 2.13; Si -0.43 -2.17 -1.55; Si -0.32 2.64 0.62; O -0.98 2.56 -0.87; Si -0.92 -2.33 1.52; O -1.41 2.00 1.61; O 3.13 0.28 0.10; Si 2.68 1.68 0.81; O 0.97 -2.92 -1.28; O 0.51 -2.90 2.00; O -2.13 0.92 -2.70; O -3.50 0.84 0.51; Si -1.53 2.41 -2.38; Si 1.06 -0.69 -3.55; Si -3.02 1.88 1.65; Si -1.28 -0.46 3.71"}}, "barrier_to_diffusion_eV": {"r²SCAN+rVV10": 0.91, "rev-vdW-DF2": 1.01, "PBE0-D3(BJ)": 0.96, "r²SCAN": 0.92}, "the_step_across_that_top_in_r²SCAN+rVV10": {"gas's_move_Å": 4.9, "film's_largest_move_Å": 0.3, "smallest_ring_found_that_the_gas_passes_through": "Si₉O₉", "larger_ring_found_around_the_gas_at_the_top": "Si₁₀O₁₀", "top_above_the_minima_on_its_two_sides,_at_the_relaxations'_settings_eV": [0.4, 0.82]}}, "cell 4": {"search": "The potential tried 73 windows and relaxed 33 hops among 22 sites, in 15,021 force calls. The path repeats after 11.7 Å. DFT was run at 1 of its 5 tops, and at 2 of rival paths.", "highest_top": {"energy_above_the_free_gas_eV": {"r²SCAN+rVV10": 0.82, "rev-vdW-DF2": 1.07, "PBE0-D3(BJ)": 0.98, "r²SCAN": 0.95}, "r²SCAN+rVV10": {"it_is": "a converged saddle", "zero-point_energy_above_the_free_gas's_eV": 0.03, "gas's_wavenumbers_per_cm": [200, 340], "nearest_contacts_Å": "Ne···O 2.28, Ne···O 2.39, Ne···Si 2.48, Ne···O 2.49, Ne···O 2.58, Ne···O 2.61", "gas's_Bader_charge": -0.04, "from_its_centre_to_the_untouched_film's_nearest_atom_Å": 1.85, "film's_largest_move_Å": "O 0.45", "film's_strain_energy_eV": 0.35, "film's_bonds_changed": "none", "film's_atoms_within_4_Å_of_that_centre": "O 0.42 -2.10 -0.79; O 0.72 1.53 1.69; Si -0.26 2.37 0.69; O -1.89 0.39 -1.58; O 0.39 2.42 -0.81; O -1.78 1.82 0.57; O 1.09 -1.59 1.85; Si 0.42 -2.61 0.74; Si -2.78 1.26 -0.57; Si 0.55 -2.05 -2.40; O -0.48 -1.07 -3.11; O -1.12 -2.92 1.18; Si -1.62 0.05 -3.11; Si 2.25 1.78 2.17; Si 1.58 2.66 -1.89; O 2.16 1.32 -2.60; O 3.28 0.69 1.52; O -3.85 0.27 0.11; O 2.04 -1.66 -2.83; O -1.73 -1.50 3.21"}}, "barrier_to_diffusion_eV": {"r²SCAN+rVV10": 0.99, "rev-vdW-DF2": 1.17, "PBE0-D3(BJ)": 1.06, "r²SCAN": 1.01}, "the_step_across_that_top_in_r²SCAN+rVV10": {"gas's_move_Å": 4.7, "film's_largest_move_Å": 0.3, "smallest_ring_found_that_the_gas_passes_through": "Si₈O₈", "top_above_the_minima_on_its_two_sides,_at_the_relaxations'_settings_eV": [0.57, 0.85]}}, "cell 5": {"search": "The potential tried 74 windows and relaxed 28 hops among 21 sites, in 13,675 force calls. The path repeats after 11.9 Å. DFT was run at 3 of its 6 tops, and at 3 of rival paths.", "highest_top": {"energy_above_the_free_gas_eV": {"r²SCAN+rVV10": 0.84, "rev-vdW-DF2": 1.04, "PBE0-D3(BJ)": 1.03, "r²SCAN": 0.97}, "r²SCAN+rVV10": {"it_is": "a converged saddle", "zero-point_energy_above_the_free_gas's_eV": 0.04, "gas's_wavenumbers_per_cm": [240, 350], "nearest_contacts_Å": "Ne···O 2.30, Ne···O 2.41, Ne···O 2.42, Ne···Si 2.46, Ne···O 2.47, Ne···O 2.52", "gas's_Bader_charge": -0.04, "from_its_centre_to_the_untouched_film's_nearest_atom_Å": 2.06, "film's_largest_move_Å": "O 0.31", "film's_strain_energy_eV": 0.29, "film's_bonds_changed": "none", "film's_atoms_within_4_Å_of_that_centre": "O -2.17 -0.38 0.66; O -1.62 1.06 -1.43; O 2.37 0.09 0.51; Si 2.18 0.05 -1.15; O 0.57 -0.62 2.32; O 1.13 0.94 -2.05; O 1.71 -1.48 -1.49; Si -2.60 -0.06 -0.83; Si 2.01 -1.03 1.68; O -2.48 -1.47 -1.63; O 2.08 -2.43 0.86; Si -2.57 0.05 2.14; O 0.41 2.72 2.04; O -1.92 1.49 2.48; Si 1.92 -2.89 -0.69; Si 0.35 1.17 -3.46; Si -0.39 -1.37 3.41; O -1.95 -1.16 3.02; Si -1.94 2.42 -2.26; O -1.63 -3.52 -0.06; Si -1.18 2.93 2.37; O -0.53 -0.12 -3.94"}}, "barrier_to_diffusion_eV": {"r²SCAN+rVV10": 0.98, "rev-vdW-DF2": 1.08, "PBE0-D3(BJ)": 1.06, "r²SCAN": 1.0}, "the_step_across_that_top_in_r²SCAN+rVV10": {"gas's_move_Å": 4.9, "film's_largest_move_Å": 0.3, "smallest_ring_found_that_the_gas_passes_through": "Si₇O₇", "top_above_the_minima_on_its_two_sides,_at_the_relaxations'_settings_eV": [0.36, 0.97]}}}, "run_times": ["r²SCAN+rVV10 relaxation and vibrations of the free gas, in VASP (1 atoms): 50 s on 16 vCPUs (AMD EPYC).", "single points in r²SCAN+rVV10, then rev-vdW-DF2, then r²SCAN, then PBE0-D3(BJ), in VASP, 16 runs (1 to 121 atoms): 209 to 2,176 s each on 16 vCPUs (AMD EPYC, Intel Xeon).", "r²SCAN+rVV10 relaxation of the film alone, in VASP, 8 runs (120 atoms): 204 to 468 s each on 16 vCPUs (AMD EPYC, Intel Xeon).", "the search for sites and paths with the learned potential PET-MAD-S 1.6, 5 runs (121 atoms): 1,625 to 2,283 s each on 16 vCPUs (AMD EPYC, Intel Xeon).", "r²SCAN+rVV10 relaxation of the gas at a site, in VASP, 20 runs (121 atoms): 154 to 362 s each on 16 vCPUs (AMD EPYC, Intel Xeon).", "r²SCAN+rVV10 search for the saddle at a top, in VASP, 19 runs (121 atoms): 279 to 845 s each on 16 vCPUs (AMD EPYC, Intel Xeon).", "r²SCAN+rVV10 relaxations from both sides of the highest top, in VASP, 5 runs (121 atoms): 944 to 1,455 s each on 16 vCPUs (AMD EPYC, Intel Xeon).", "single points in r²SCAN+rVV10, in VASP, 10 runs (120 atoms): 240 to 430 s each on 16 vCPUs (AMD EPYC, Intel Xeon).", "r²SCAN+rVV10 vibrations of the gas in the held film, in VASP, 10 runs (121 atoms): 414 to 737 s each on 16 vCPUs (AMD EPYC, Intel Xeon)."]}